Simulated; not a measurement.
{"fragment": "Al(CH3)3", "formula": "AlC3H9", "covered_by": "O*, 12 in the cell, or 10.7 a nm²", "face": "Mo(110)", "about": "Part of a network of reactions for the thermal atomic layer deposition of Mo on itself. The slab was cut from the crystal at rev-vdW-DF2's lattice (a = 3.149 Å), and is 6.7 Å thick, with its lowest 50% of atoms held. In rev-vdW-DF2's tests of this slab with Cl, CO and an adatom, a finer k-mesh than the energies' moved an energy of adsorption by up to 0.03 eV (1.5%), a wider cell (where the site was the same) by 0.02 eV (0.8%), and more held layers by 0.02 eV (0.9%), where the percentages are of those energies' mean size. ", "method": "Plane-wave PAW DFT in our DFT code. rev-vdW-DF2 made the structures and vibrations, from starts that learned potentials proposed, and r²SCAN+rVV10, optB88-vdW and RPBE are single points on those structures. optB88-vdW is close kin to rev-vdW-DF2, so their agreement shows little. RPBE has no dispersion, so it binds large fragments too weakly, to the slab and to each other. A star marks what is adsorbed. Energies are electronic, with no zero-point energy unless they say so. PET-MAD ran with D3 dispersion. The slab is Mo64, with its lowest 32 atoms held, in a cell of 1.12 nm² by 25 Å, with a dipole correction. Its k-mesh is 2×2 shifted for structures and 3×3 for energies, which are extrapolated from a Gaussian smearing of 0.2 eV. Each energy had a search for lower electronic states. rev-vdW-DF2's also tested for a magnet, and the other methods have spin only where it found one. In a bond or a structure the slab's atoms are marked (s) and the layer's (l), and z is from the slab's highest atom under the layer alone. Atoms count as bonded within 1.22 times the sum of their covalent radii plus 0.1 Å, and hollows of different stacking aren't told apart. Wavenumbers are with the slab held still, so by the reduced mass the stretch of a bond to one of its atoms is too low, by up to about half where that atom is much the lighter. The layer is held still too, so the stretch of a heavy atom's bond to one of its light atoms can be several times too low. The layer's copies are spectators, and whatever the equation names is added to them. Every structure has that same count, which stay whole on the slab but are arranged anew, and its energy is taken against the layer alone, as its own search arranged it, which needn't be the lowest way. What is added can squeeze the spectators into the rest of a small cell, which can cost more than on a wide face at this coverage. Only a metal atom that is added, bare or in a complex, may bond to spectators, and not if one of its ligands is their like. Any other bond to one counts as another species, and so as another step. Whether such a layer would form, or last at a process's temperature, isn't tested here.", "the_layer_alone_in_rev-vdW-DF2": {"copies_by_their_bonds": {"O to 3 Mo": 11, "O to 4 Mo": 1}}, "known_errors": ["Against 9 binding energies of H, O and small molecules on Ru, Rh and Ir, derived from measurements, the mean absolute error was 0.33 eV (29% of the mean size) in rev-vdW-DF2, 0.49 (43%) in r²SCAN+rVV10, 0.33 (29%) in optB88-vdW and 0.29 (25%) in RPBE. In rev-vdW-DF2, all of them were too strong. RPBE's error is mostly that of NH₃ and two alkanes, which it binds too weakly or not at all. In rev-vdW-DF2, 7 differences between them of over 0.2 eV (0.61 on average) were 25% off, and 100% had the right sign. So rev-vdW-DF2 missed our pass mark (0.2 eV and 25%, with differences under 50% off and 85% right in sign). Trends between faces are barely tested. No measured case had a halogen, a precursor or a large ligand, or was on Mo or a compound.", "In all 26 whole reactions that were checked against tabulated enthalpies (of metal halides, carbonyls and RuO₄), all four methods put the way from the gaseous precursor to the film too far uphill, by a mean 1.6 to 1.9 eV a molecule (47% to 57% of the mean size). Their spread doesn't show this error, and how it's shared among the steps is unknown.", "That check is of clean faces. Among spectators only two values were checked, water's binding among O on Ru and CO's barrier to burning among O on Rh (with 0.44 of a layer, against the measured 0.5), and the mean absolute error was 0.18 eV (20% of the mean size) in rev-vdW-DF2, 0.33 (37%) in r²SCAN+rVV10, 0.18 (21%) in optB88-vdW and 0.27 (30%) in RPBE. These are too few for a pass.", "A lower arrangement may exist. A fragment that is no step's reactant has seldom had such a start.", "Of 161 random states and tops on covered faces, a search twice as long from another seed found one lower by over 0.1 eV for 29 (18%), by 1.12 eV at most, and only a higher one for 25. It found one for 1 of the 2 that had none.", "In 14 random cases with no spin in the narrower cells, VASP's r²SCAN+rVV10 gave the saddles' heights over their two ends within 0.008 eV of this program's on average (1.0% of their mean size), and 0.04 eV at worst."], "search": "The learned potential PET-MAD relaxed 56 starts, and then 48 changes to the lowest. The starts brought the free molecule down onto the layer or into a hole in it, or took its poses from the clean face, so a lower form may lie behind a barrier. Some were set aside, as it broke up (11 starts). Another learned potential relaxed the lowest again. DFT relaxed 6 of the proposed structures.", "reaction": "Al(CH3)3(g) → Al(CH3)3*", "its_energy_eV": {"covered": {"rev-vdW-DF2": -1.64, "r²SCAN+rVV10": -1.92, "optB88-vdW": -1.69, "RPBE": -0.22, "range": "1.70 eV, 124% of their mean size (0.28 eV without RPBE)", "signs": "agree"}, "clean": {"rev-vdW-DF2": -1.86, "r²SCAN+rVV10": -2.17, "optB88-vdW": -1.77, "RPBE": -0.57}}, "rise_from_the_clean_face_eV": {"rev-vdW-DF2": 0.22, "r²SCAN+rVV10": 0.24, "optB88-vdW": 0.08, "RPBE": 0.35, "range": "0.27 eV, 121% of their mean size (0.16 eV without RPBE)", "signs": "agree"}, "entrance": "PET-MAD pressed the molecule through the layer onto the slab and lifted it off in several ways, and DFT relaxed only the highest point of the lowest one or two, with the height of its centre held and springs that keep its bonds from stretching far, which can raise it. A point whose layer then moved by over 0.8 Å is passed over, so the easiest way in may be lower. It lay 2.4 Å from the slab, and at -0.54 eV against the free molecule in rev-vdW-DF2. So no clear barrier over the gas was seen, but the potential may hide one further in. The layer moved by up to 0.4 Å in that relaxation, so a point further in may lie higher.", "in_rev-vdW-DF2": {"bonded": "Al to 2 Mo; C to 1 Mo (×2); H to 1 Mo; Al to a spectator's O", "bonded_on_the_clean_face": "Al to 3 Mo; C to 1 Mo (×3)", "bonds_to_the_slab_Å": {"Al1–Mo(s)": [2.98, 3.2], "C6–Mo(s)": [2.44], "H8–Mo(s)": [2.12], "C10–Mo(s)": [2.6]}, "own_bonds_Å": {"Al1–C2": 1.95, "Al1–C6": 2.05, "Al1–C10": 2.02}, "bader_charge_e": 0.31, "bader_charges_e": {"Al1": 2.35, "C2": -0.72, "C6": -0.75, "C10": -0.76}, "work_function_eV": {"the_layer_alone": 5.94, "with_it": 5.34}, "wavenumbers_cm-1": "68 77 95 101 134 177 192 209 243 283 303 317 446 478 528 574 601 628 665 668 680 1184 1201 1244 1291 1332 1359 1385 1400 1401 2557 2785 2884 2909 2932 2998 2999 3005 3010", "to_the_nearest_spectators_Å": ["Al1–O(l) 1.83", "H11–O(l) 2.50", "H7–O(l) 2.94"], "structure_Å": "Al1 0.00 0.00 2.60; C2 0.05 1.09 4.21; H3 -0.94 1.56 4.38; H4 0.31 0.52 5.11; H5 0.78 1.91 4.10; C6 1.88 -0.79 2.34; H7 2.57 -0.06 2.79; H8 2.54 -1.42 1.67; H9 1.65 -1.56 3.10; C10 -1.44 -1.42 2.54; H11 -2.19 -1.86 1.84; H12 -1.03 -2.30 3.05; H13 -2.12 -0.87 3.23; Mo(s) 1.60 -0.70 -0.08; Mo(s) -1.23 -0.84 0.02; O(l) -0.51 0.90 1.09; O(l) -1.79 -4.21 1.07; O(l) 4.70 0.96 1.04"}, "doubts": ["Some of these results are doubtful; see the notes after them."], "notes_on_the_results": {"doubts": ["In rev-vdW-DF2 2 of 6 starts of Al(CH3)3* didn't stay as they were. The lowest of those became Al(CH3)2* + CH3*, 0.93 eV below the given state, which may be short-lived.", "On PET-MAD 11 of 56 starts of Al(CH3)3* broke up, so it may split where it reaches the slab, as most of those starts put it in a ready hole in the layer. Its state is only the lowest that stayed whole.", "In rev-vdW-DF2 3 of 5 starts of Al(CH3)3* on the clean face didn't stay as they were. The lowest of those became Al(CH3)* + 2 CH3*, 1.31 eV below the given state, which may be short-lived."]}, "run_times": ["a search for a fragment's layers with the learned potential PET-MAD (89 atoms): 1,288 s on 16 vCPUs (AMD EPYC).", "anneals by molecular dynamics, and relaxations with a learned potential, and not DFT (76 atoms): 125 s on one shared H100.", "relaxations with a learned potential, and not DFT, 2 runs (76 to 89 atoms): 2 to 5 s each on one shared H100.", "rev-vdW-DF2 relaxation of a slab in our DFT code, 11 runs (76 to 89 atoms): 40 to 1,992 s each on 16 vCPUs (AMD EPYC, Intel Xeon).", "rev-vdW-DF2 single point on a slab in our DFT code, with a search for lower electronic states, 7 runs (76 to 89 atoms): 20 to 1,639 s each on 16 vCPUs (AMD EPYC, Intel Xeon).", "a search for a fragment's poses with the learned potential PET-MAD (77 atoms): 574 s on 16 vCPUs (AMD EPYC).", "a search for a fragment's poses among spectators with the learned potential PET-MAD (89 atoms): 723 s on 16 vCPUs (AMD EPYC).", "r²SCAN+rVV10 single point on a slab in our DFT code, with a search for lower electronic states, 4 runs (76 to 89 atoms): 150 to 555 s each on 16 vCPUs (AMD EPYC, Intel Xeon).", "optB88-vdW single point on a slab in our DFT code, with a search for lower electronic states, 4 runs (76 to 89 atoms): 59 to 149 s each on 16 vCPUs (AMD EPYC, Intel Xeon).", "RPBE single point on a slab in our DFT code, with a search for lower electronic states, 4 runs (76 to 89 atoms): 35 to 113 s each on 16 vCPUs (AMD EPYC, Intel Xeon).", "rev-vdW-DF2 force constants of an adsorbate by finite differences in our DFT code, 3 runs (89 atoms): 443 to 1,260 s each on 16 vCPUs (AMD EPYC, Intel Xeon).", "rev-vdW-DF2 relaxation with a molecule's height held in our DFT code, with the learned potential PET-MAD choosing the steps, 2 runs (89 atoms): 245 to 448 s each on 16 vCPUs (AMD EPYC, Intel Xeon)."]}